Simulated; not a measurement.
{"formula": "V2WMo2", "space_group": "C2/m", "property": "optical response and colour of a metal", "method": {"name": "r²SCAN", "program": "dft", "known_error": "In our tests on 21 metals, its reflectance near 633 nm missed the measured one by 4 percentage points in the median, but by 19 to 28 in copper, TiN and AuAl₂, and in an earlier test by 38 in VN."}, "notes": ["The spectrum is that of independent particles, without local fields or spin–orbit coupling. The free electrons' damping isn't calculated, but taken as 0.1 eV. The transitions between bands are smeared by 0.1 eV, and their lifetimes, which would smooth peaks and dips, are left out.", "A reflectance is a flat surface's at normal incidence, and the colour is that of its mirror reflection in daylight. They and ε are means over polarisations. The film is free-standing and has that mean ε, and the sunlight is AM1.5G. The sphere is far smaller than the wavelength, and a value for a range is a mean over photon energy.", "The lowest plasmon is taken as the first energy at which ε₁ rises through zero with an ε₂ under 2, or under 5 if that zero is sharp. The strongest peak of energy loss can lie far higher. Over 8 eV ε₁ often grazes zero, so the plasmon can be many eV wide, and another zero could have counted. Its energy hasn't been tested against measurement."], "values": {"unscreened_plasma_energy_of_free_electrons_eV": 5.79, "least_unscreened_plasma_energy_over_polarisations_eV": 5.47, "polarisation_of_plasmon_and_onset": "none, as they are those of the mean ε", "lowest_plasmon_eV": 11.03, "interband_onset_eV": null, "reflectance_percent": {"450 nm": 58, "550 nm": 58, "633 nm": 60, "650 nm": 60}, "permittivity_at_633_nm": {"ε1": -1.2, "ε2": 28}, "interband_ε2": {"0.5 eV": 105, "0.75 eV": 60, "1 eV": 43, "1.25 eV": 38, "1.5 eV": 32, "2 eV": 27, "3 eV": 21, "5 eV": 18}, "plasmonic_quality_−ε1/ε2_at_633_nm": 0.05, "colour_CIELAB": {"L*": 81, "a*": 1, "b*": 0, "C*": 1}, "sunlight_absorbed_by_an_opaque_piece_percent": 34, "daylight_through_a_10_nm_film_percent": 16, "width_of_hyperbolic_range_eV": 0.0, "absorption_of_a_small_sphere_in_water_um2_per_um3": {"400 to 700 nm": 10, "700 to 1350 nm": 3.8}, "mean_interband_ε2_from_800_to_2500_nm": 50}, "structure": {"cell": {"a": 9.337, "b": 4.338, "c": 7.533, "beta": 105.72}, "sites": [["V", "4i", 0.0536, 0, 0.3524], ["V", "4i", 0.249, 0, 0.7464], ["W", "4i", 0.4484, 0, 0.1515], ["Mo", "4i", 0.1492, 0, 0.0508], ["Mo", "4i", 0.3507, 0, 0.4516]], "relaxed_in": "r²SCAN", "starting_structure": "a calculated one from the Alexandria database"}, "ground_state": {"method": "r²SCAN", "program": "dft", "energy_above_hull_meV_per_atom": 3, "magnetic_order": "none"}, "notes_on_the_results": {"notes": ["The free electrons' plasma energy is 5.79 eV (6.1 at 6° from c, 5.8 along b and 5.5 nearly perpendicular to the bc plane). The mean ε₁ first rises through zero at 2.12 eV, but with an ε₂ of 27 that is too damped to count as a plasmon. The lowest zero that is sharp, or has little loss, is the plasmon at 11.03 eV.", "The mean ε₂ of the transitions between bands is already over 1 at 0.3 eV, the lowest energy that is looked at, so no onset is given. A clear window, in which it stays under 1 just above the plasmon, is looked for only where the plasmon lies under 5 eV.", "The absorption of a small sphere of it in water has no strong, clear peak between 0.5 and 5 eV, but rises to 24 μm² per μm³ by 5 eV. The sphere's plasmon needs ε₁ near −3.5 and a small ε₂.", "From 3.80 eV to 3.96 eV, ε₁ is negative for one polarisation and positive for another, and that is the widest of several such stretches. But to count as hyperbolic it has to be larger in size than ε₂ in both, and no such range is 0.05 eV wide. Within that stretch it comes nearest at 3.87 eV, where ε is −0.53 + 23i at 4° from a and 0.59 + 23i nearly perpendicular to the ab plane."]}, "run_times": {"this_property": ["r²SCAN single point with independent-particle optics (10 atoms, 400 k-points, 200-point k-mesh for the optics, 166 bands, k·p interpolation between the k-points): 3.4 min on 4 vCPUs (AMD EPYC)."]}}